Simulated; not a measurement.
{"series": "Core levels of the products of the adsorption of the chlorosilanes on amorphous Ta₂O₅ with 4.7 OH per nm²", "what_changes": "the number of Cl", "about": "These values are gathered from the members' own records, and the series may have further members that aren't given here. A pair of members is compared in the methods that have both. The methods disagree on it if two put it in opposite orders, each by more than any stated margin, and it's otherwise too close to tell if one is within that margin. Signs are counted likewise. A percentage is null where the mean size is within the margin. Agreement between methods doesn't show that they're right.", "quantities": [{"quantity": "Si 2p3/2 binding energy from the clean face's vacuum level, in eV", "methods_and_checks": ["Plane-wave PAW DFT in VASP 6.6.1, as the difference of total energies with and without a core hole, corrected on a surface for the hole's periodic images. Each functional takes the same structure, which r²SCAN+rVV10 in our DFT code relaxed, mostly from a learned potential's proposal. Each element's binding energies are tied to one measured line, so the functionals' agreement on their size shows little, and it's their changes between members that test them. The runs have a frozen core, and on our test molecules r²SCAN's 2p shifts of Al, Si, P and S were on average 6 to 7% larger than all-electron PySCF's, by up to 0.6 eV, and some metals' were off by as large a share or more. A small shift whose initial- and final-state parts nearly cancel can be off by a larger one. A member with unlike atoms of an element gives the sort that its note names. Unless the quantity names an element, that atom can be of another element from one member to the next, as the one that binds comes first. Outside metals each face has its own zero, its vacuum level, so a change of binding energy between faces includes that of their potentials, and spectra wouldn't show it as it stands. Members can differ in their site and coverage, and their own records have the known errors."], "members": [{"member": "SiH2Cl2", "note": "2p3/2 of Si in ClH2Si, bonded to 2 H and Cl, and to O of the surface; its sort is unchecked against measurements", "r²SCAN": 106.71, "HSE06": 106.79, "PBEsol": 106.58}, {"member": "SiCl4", "note": "2p3/2 of Si in Cl3Si, bonded to 3 Cl, and to O of the surface; its sort is unchecked against measurements", "r²SCAN": 107.56, "HSE06": 107.64, "PBEsol": 107.34}], "agreement": {"margin": 0.1, "all methods": {"on_each_member's_sign": {"agree": 2, "disagree": 0}, "on_each_pair's_order": {"agree": 1, "disagree": 0}}, "HSE06 against r²SCAN": {"on_each_member's_sign": {"agree": 2, "disagree": 0}, "on_each_pair's_order": {"agree": 1, "disagree": 0}, "mean_difference": 0.08, "mean_absolute_difference_as_percent_of_the_mean_size": 0.1, "mean_absolute_difference_in_changes_between_members_as_percent_of_their_mean_size": 0.0}, "PBEsol against r²SCAN": {"on_each_member's_sign": {"agree": 2, "disagree": 0}, "on_each_pair's_order": {"agree": 1, "disagree": 0}, "mean_difference": -0.175, "mean_absolute_difference_as_percent_of_the_mean_size": 0.2, "mean_absolute_difference_in_changes_between_members_as_percent_of_their_mean_size": 10.6}}}, {"quantity": "shift of the named atom's line from the free molecule's, in eV", "methods_and_checks": ["Plane-wave PAW DFT in VASP 6.6.1, as the difference of total energies with and without a core hole, corrected on a surface for the hole's periodic images. Each functional takes the same structure, which r²SCAN+rVV10 in our DFT code relaxed, mostly from a learned potential's proposal. Each element's binding energies are tied to one measured line, so the functionals' agreement on their size shows little, and it's their changes between members that test them. The runs have a frozen core, and on our test molecules r²SCAN's 2p shifts of Al, Si, P and S were on average 6 to 7% larger than all-electron PySCF's, by up to 0.6 eV, and some metals' were off by as large a share or more. A small shift whose initial- and final-state parts nearly cancel can be off by a larger one. A member with unlike atoms of an element gives the sort that its note names. Unless the quantity names an element, that atom can be of another element from one member to the next, as the one that binds comes first. Outside metals each face has its own zero, its vacuum level, so a change of binding energy between faces includes that of their potentials, and spectra wouldn't show it as it stands. Members can differ in their site and coverage, and their own records have the known errors."], "members": [{"member": "SiH2Cl2", "note": "2p3/2 of Si in ClH2Si, bonded to 2 H and Cl, and to O of the surface; counted from free SiH2Cl2's Si bonded to 2 H and 2 Cl; its sort is unchecked against measurements", "r²SCAN": -2.14, "HSE06": -2.1, "PBEsol": -2.16}, {"member": "SiCl4", "note": "2p3/2 of Si in Cl3Si, bonded to 3 Cl, and to O of the surface; counted from free SiCl4's Si bonded to 4 Cl; its sort is unchecked against measurements", "r²SCAN": -2.64, "HSE06": -2.64, "PBEsol": -2.65}], "agreement": {"margin": 0.1, "all methods": {"on_each_member's_sign": {"agree": 2, "disagree": 0}, "on_each_pair's_order": {"agree": 1, "disagree": 0}}, "HSE06 against r²SCAN": {"on_each_member's_sign": {"agree": 2, "disagree": 0}, "on_each_pair's_order": {"agree": 1, "disagree": 0}, "mean_difference": 0.02, "mean_absolute_difference_as_percent_of_the_mean_size": 0.8, "mean_absolute_difference_in_changes_between_members_as_percent_of_their_mean_size": 8.0}, "PBEsol against r²SCAN": {"on_each_member's_sign": {"agree": 2, "disagree": 0}, "on_each_pair's_order": {"agree": 1, "disagree": 0}, "mean_difference": -0.015, "mean_absolute_difference_as_percent_of_the_mean_size": 0.6, "mean_absolute_difference_in_changes_between_members_as_percent_of_their_mean_size": 2.0}}}, {"quantity": "Cl 2p3/2 binding energy from the clean face's vacuum level, in eV", "methods_and_checks": ["Plane-wave PAW DFT in VASP 6.6.1, as the difference of total energies with and without a core hole, corrected on a surface for the hole's periodic images. Each functional takes the same structure, which r²SCAN+rVV10 in our DFT code relaxed, mostly from a learned potential's proposal. Each element's binding energies are tied to one measured line, so the functionals' agreement on their size shows little, and it's their changes between members that test them. The runs have a frozen core, and on our test molecules r²SCAN's 2p shifts of Al, Si, P and S were on average 6 to 7% larger than all-electron PySCF's, by up to 0.6 eV, and some metals' were off by as large a share or more. A small shift whose initial- and final-state parts nearly cancel can be off by a larger one. A member with unlike atoms of an element gives the sort that its note names. Unless the quantity names an element, that atom can be of another element from one member to the next, as the one that binds comes first. Outside metals each face has its own zero, its vacuum level, so a change of binding energy between faces includes that of their potentials, and spectra wouldn't show it as it stands. Members can differ in their site and coverage, and their own records have the known errors."], "members": [{"member": "SiH2Cl2", "note": "2p3/2 of Cl, bonded to Ta of the surface; its sort is unchecked against measurements", "r²SCAN": 202.59, "HSE06": 202.64, "PBEsol": 202.61}, {"member": "SiCl4", "note": "2p3/2 of Cl in Cl3Si, bonded to Si; its sort is unchecked against measurements", "r²SCAN": 204.28, "HSE06": 204.28, "PBEsol": 204.24}], "agreement": {"margin": 0.1, "all methods": {"on_each_member's_sign": {"agree": 2, "disagree": 0}, "on_each_pair's_order": {"agree": 1, "disagree": 0}}, "HSE06 against r²SCAN": {"on_each_member's_sign": {"agree": 2, "disagree": 0}, "on_each_pair's_order": {"agree": 1, "disagree": 0}, "mean_difference": 0.025, "mean_absolute_difference_as_percent_of_the_mean_size": 0.0, "mean_absolute_difference_in_changes_between_members_as_percent_of_their_mean_size": 3.0}, "PBEsol against r²SCAN": {"on_each_member's_sign": {"agree": 2, "disagree": 0}, "on_each_pair's_order": {"agree": 1, "disagree": 0}, "mean_difference": -0.01, "mean_absolute_difference_as_percent_of_the_mean_size": 0.0, "mean_absolute_difference_in_changes_between_members_as_percent_of_their_mean_size": 3.6}}}, {"quantity": "shift from the substrate's own line, of a surface atom that the species has changed, in eV", "methods_and_checks": ["Plane-wave PAW DFT in VASP 6.6.1, as the difference of total energies with and without a core hole, corrected on a surface for the hole's periodic images. Each functional takes the same structure, which r²SCAN+rVV10 in our DFT code relaxed, mostly from a learned potential's proposal. Each element's binding energies are tied to one measured line, so the functionals' agreement on their size shows little, and it's their changes between members that test them. The runs have a frozen core, and on our test molecules r²SCAN's 2p shifts of Al, Si, P and S were on average 6 to 7% larger than all-electron PySCF's, by up to 0.6 eV, and some metals' were off by as large a share or more. A small shift whose initial- and final-state parts nearly cancel can be off by a larger one. A member with unlike atoms of an element gives the sort that its note names. Unless the quantity names an element, that atom can be of another element from one member to the next, as the one that binds comes first. Outside metals each face has its own zero, its vacuum level, so a change of binding energy between faces includes that of their potentials, and spectra wouldn't show it as it stands. Members can differ in their site and coverage, and their own records have the known errors."], "members": [{"member": "SiH2Cl2", "note": "4f7/2 of surface Ta bonded to 5 O, and to Cl of the species; its sort is unchecked against measurements", "r²SCAN": -0.15, "HSE06": -0.16, "PBEsol": -0.16}, {"member": "SiCl4", "note": "1s of surface O bonded to Ta, and to Si of the species; its sort is unchecked against measurements", "r²SCAN": 0.44, "HSE06": 0.35, "PBEsol": 0.38}], "agreement": {"margin": 0.1, "all methods": {"on_each_member's_sign": {"agree": 2, "disagree": 0}, "on_each_pair's_order": {"agree": 1, "disagree": 0}}, "HSE06 against r²SCAN": {"on_each_member's_sign": {"agree": 2, "disagree": 0}, "on_each_pair's_order": {"agree": 1, "disagree": 0}, "mean_difference": -0.05, "mean_absolute_difference_as_percent_of_the_mean_size": 16.9, "mean_absolute_difference_in_changes_between_members_as_percent_of_their_mean_size": 13.6}, "PBEsol against r²SCAN": {"on_each_member's_sign": {"agree": 2, "disagree": 0}, "on_each_pair's_order": {"agree": 1, "disagree": 0}, "mean_difference": -0.035, "mean_absolute_difference_as_percent_of_the_mean_size": 11.9, "mean_absolute_difference_in_changes_between_members_as_percent_of_their_mean_size": 8.5}}}]}